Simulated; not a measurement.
{"formula": "SrInSnH", "space_group": "P3m1", "property": "band gap", "method": {"name": "HSE06, without phonons or spin–orbit coupling, but for the values that name the coupling", "program": "dft", "known_error": "In our tests on 27 semiconductors to which it gave under 1 eV, HSE06 missed the measured gap by 0.2 eV on average."}, "notes": ["HSE06's band edges were sought on its k-mesh, at points where the ground state's bands lie at or near their edges, and where its own levels pointed to a narrower gap. So a place that symmetry doesn't fix is usually taken from those bands, and is only rough.", "The change that spin–orbit coupling makes to the gap is from HSE06 made self-consistent with it.", "In our tests on 16 gaps under 4 eV, HSE06 with the coupling was 0.2 eV narrower than measured on average, and it can be 1 eV narrower in an ionic crystal.", "Coordinates of k are in the reciprocal axes of the conventional cell."], "values": {"band_gap_eV": 0.78, "gap_type": "indirect", "valence_top_at": "A", "conduction_bottom_at": "near k = (0.43, 0, 0.15)", "least_direct_gap_eV": 1.21, "least_direct_gap_at": "A", "band_gap_with_spin_orbit_eV": 0.57, "least_direct_gap_with_spin_orbit_eV": 1.0}, "structure": {"cell": {"a": 4.653, "c": 5.185}, "sites": [["Sr", "1a", 0, 0, 0], ["In", "1b", "1/3", "2/3", 0.4262], ["Sn", "1c", "2/3", "1/3", 0.5816], ["H", "1b", "1/3", "2/3", 0.0571]], "relaxed_in": "r²SCAN+rVV10", "starting_structure": "a calculated one, made by putting other elements into a structure from the Materials Project or the Crystallography Open Database and relaxing it with the learned potential PET-OMat"}, "ground_state": {"method": "r²SCAN+rVV10", "program": "dft", "energy_above_hull_meV_per_atom": 0, "band_gap_eV": 0.66, "band_gap_with_spin_orbit_eV": 0.47, "magnetic_order": "none"}, "run_times": {"this_property": ["HSE06 single point with band energies, 2 runs (4 atoms): 10 s (48 k-points, bands at 2 k-points) and 19 s (144 k-points, bands at 1 k-point) on 16 vCPUs.", "HSE06+SOC single point with band energies (4 atoms, 48 k-points, bands at 2 k-points): 97 s on 16 vCPUs (Intel Xeon).", "Together these used 34 vCPU-minutes."]}}